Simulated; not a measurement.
{"formula": "RbMgIn2Cl5", "space_group": "Immm", "property": "spin–orbit splittings at the band edges", "method": {"name": "r²SCAN with spin–orbit coupling", "program": "dft", "known_error": "In our tests on 11 semiconductors with no atom heavier than tellurium, r²SCAN's split-off energies were typically 5% under the measured ones (in Carrier and Wei, arXiv:cond-mat/0403409), while its gaps are usually too narrow, and its spin splittings have had only one test against measurement (Sakano et al., arXiv:1205.3005)."}, "notes": ["The bands, and so the gap, were made self-consistent with spin–orbit coupling, with no atom moved.", "The crystal has an inversion, which with time reversal keeps every level twofold, so no band's spins are split.", "Coordinates of k are in the reciprocal axes of the conventional cell.", "The remaining notes are on the crystal's structure and ground state.", "The gap of a halide in r²SCAN+rVV10 is typically 25 to 35% too narrow, by our tests."], "values": {"r²SCAN_gap_without_the_coupling_eV": 3.42, "r²SCAN_gap_with_the_coupling_eV": 3.4, "valence_top_at": "near k = (0, 0.13, 0.98)", "conduction_bottom_at": "near k = (0, 0.31, 0.97)", "valence_spin_splitting_meV": 0, "valence_spin_splitting_coefficient_α_eV_Å": 0, "conduction_spin_splitting_meV": 0, "conduction_spin_splitting_coefficient_α_eV_Å": 0}, "structure": {"cell": {"a": 4.832, "b": 7.206, "c": 15.047}, "sites": [["Rb", "2a", 0, 0, 0], ["Mg", "2c", 0.5, 0.5, 0], ["In", "4j", 0.5, 0, 0.2952], ["Cl", "2d", 0.5, 0, 0.5], ["Cl", "8l", 0, 0.2438, 0.3813]], "relaxed_in": "r²SCAN+rVV10", "starting_structure": "a calculated one from the Alexandria database"}, "ground_state": {"method": "r²SCAN+rVV10", "program": "dft", "energy_above_hull_meV_per_atom": 62, "magnetic_order": "none"}, "notes_on_the_results": {"notes": ["Without the coupling, neither edge is a threefold level that lies clear of the other bands, so no split-off energy is given."]}, "run_times": {"this_property": ["r²SCAN single point, 2 runs (9 atoms): 8 s (48 k-points) and 14 s (135 k-points) on 4 vCPUs (Intel Xeon).", "r²SCAN single point with band energies, 2 runs (9 atoms, 48 k-points): 8 s (bands at 12 k-points) and 15 s (bands at 43 k-points) on 4 vCPUs (Intel Xeon).", "r²SCAN+SOC single point with band energies (9 atoms, 48 k-points, with a search for the band edges over many further k-points): 20 s on 16 vCPUs (Intel Xeon).", "Together these used 8.3 vCPU-minutes."]}}